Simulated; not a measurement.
{"material": "amorphous In₆Te₇₆Se₁₈", "family": "selector and phase-change alloys", "design": {"base": "Te", "second": "In", "second_percent": 6, "third": "Se", "third_percent": 18, "fourth": null, "fourth_percent": 0}, "nominal_atomic_percent": {"In": 6.0, "Se": 18.0, "Te": 76.0}, "method": "One cell of this glass. A learned potential (a NEP) made a melt of about 100 atoms at 1400 K. The DFT code then cooled it on r²SCAN+rVV10's own forces, from 1200 to 300 K at 14 K/ps under 0.3 GPa, at Γ, with large-core PAW datasets, a cutoff of 300 eV, a smearing of 0.15 eV, steps of 10 fs and a loose convergence of the electrons. It then relaxed the atoms and the volume at 0 K, with its usual datasets. One cell's values scatter about the glass's. The load was chosen to bring six trial glasses near their measured densities when a learned potential cooled them. So fast a quench leaves more disorder than a real glass has, and the composition may really crystallise or unmix. The DFT code calculated the cells in r²SCAN+rVV10 at Γ, without spin. A cell counts as relaxed if no force is over 0.15 eV/Å. A learned potential proposes how the ions follow a strain or a field, and directions in which it slides are pinned. That can leave one cell's modulus a fifth too high. The moduli are Voigt's averages, an upper bound. Neighbours are counted within 0.4 Å of the sum of their covalent radii but not across four-membered rings, and their means are over the atoms. The mean bond length averages each kind of bond's median. The formation energy is from the elements' crystals, in the same build and at the same cutoff but on their own k-meshes, with no correction. The electrons' responses are plain r²SCAN's. ε∞ and the Born charges are by perturbation theory, on a shifted 2×2×2 mesh. The spectrum is the DFT code's, of independent electrons on a 2×2×2 mesh, with the empty bands raised by HSE06's shift. Tauc's line is fitted where α is 100,000 to 400,000 per cm. The index is at 1550 nm, from that spectrum alone. The index leaves out the defects' absorption, below the Tauc gap or under 0.25 eV in r²SCAN. A nearly gapless cell's index can be a fifth from the others'. In plain r²SCAN this cell's gap is 0.65 eV at Γ, but 0.55 eV on the spectrum's mesh, so a gap at Γ overstates its band gap.", "check_against_measurements": "None of these values has been checked against measurements.", "atoms_in_the_cell": {"In": 6, "Se": 18, "Te": 76}, "density_g_per_cm3": 5.579, "youngs_modulus_gpa": null, "mean_coordination": 2.52, "mean_bond_length_angstrom": 2.784, "formation_energy_ev_per_atom": 0.033, "static_dielectric_constant": 34.96, "refractive_index": 4.506, "tauc_gap_ev": 0.714, "bulk_modulus_gpa": null, "shear_modulus_gpa": null, "electronic_dielectric_constant": 16.948, "hse06_gap_between_levels_at_gamma_ev": 0.904, "failures": [], "structure_relaxed_by_dft": {"cubic_cell_side_angstrom": 15.204, "positions_angstrom": {"In": [[1.894, 7.412, 12.174], [12.03, 6.501, 2.678], [6.686, 2.445, 12.735], [1.152, 0.686, 0.84], [4.578, 8.544, 6.623], [12.809, 2.009, 6.32]], "Se": [[8.346, 5.487, 8.633], [14.315, 7.765, 1.557], [11.621, 10.375, 6.754], [1.685, 13.573, 9.426], [6.136, 3.019, 2.711], [2.915, 0.942, 2.774], [4.91, 7.185, 8.801], [2.038, 9.195, 14.259], [4.907, 1.55, 14.361], [6.807, 2.057, 10.159], [10.617, 0.568, 5.846], [5.695, 4.69, 11.524], [13.071, 1.11, 8.758], [7.998, 7.219, 13.956], [7.712, 13.074, 4.426], [14.484, 11.485, 4.775], [15.077, 1.966, 5.011], [1.372, 11.541, 1.627]], "Te": [[3.316, 3.658, 6.594], [13.479, 11.118, 14.134], [6.13, 10.941, 4.0], [5.338, 6.28, 4.76], [9.333, 11.97, 8.138], [9.157, 1.838, 13.842], [4.493, 8.374, 3.071], [9.838, 12.794, 12.492], [4.481, 1.114, 9.572], [12.915, 12.178, 10.177], [3.283, 12.694, 2.905], [8.534, 5.58, 11.172], [4.047, 13.004, 0.11], [12.108, 2.045, 2.168], [14.218, 6.662, 9.489], [13.387, 6.945, 5.184], [10.724, 1.505, 11.53], [11.247, 5.145, 0.068], [4.092, 10.157, 10.763], [7.134, 3.072, 5.129], [9.587, 0.968, 3.567], [6.69, 13.659, 0.286], [14.286, 14.644, 12.578], [4.759, 6.74, 12.818], [0.937, 9.436, 8.473], [6.581, 7.756, 1.066], [10.025, 13.792, 2.118], [13.024, 1.943, 12.989], [4.871, 9.985, 15.184], [9.245, 3.23, 7.797], [14.995, 12.244, 8.326], [1.272, 11.21, 12.745], [1.832, 6.702, 9.311], [12.021, 14.96, 0.529], [8.516, 10.428, 11.871], [10.19, 4.508, 3.882], [10.259, 8.65, 2.099], [10.417, 7.84, 14.368], [7.541, 9.362, 6.096], [4.191, 5.225, 15.169], [0.308, 2.222, 9.255], [8.394, 14.17, 9.622], [8.832, 4.59, 1.289], [14.968, 9.353, 11.153], [11.554, 4.524, 6.708], [1.684, 0.281, 7.717], [3.547, 3.427, 2.946], [12.532, 10.323, 2.979], [14.576, 2.898, 0.9], [11.173, 7.885, 6.568], [3.05, 3.633, 9.398], [1.855, 8.576, 5.609], [5.742, 13.438, 9.691], [1.311, 5.498, 6.107], [1.66, 0.039, 13.317], [10.831, 11.694, 4.628], [5.654, 0.85, 6.046], [13.733, 8.343, 14.342], [14.706, 13.456, 1.481], [2.857, 3.088, 13.794], [5.99, 14.759, 3.596], [14.486, 13.952, 4.224], [1.799, 6.549, 0.805], [0.392, 5.385, 13.516], [10.749, 11.56, 14.859], [10.226, 9.259, 10.032], [7.352, 10.919, 1.005], [2.037, 11.549, 5.547], [11.114, 6.895, 11.297], [5.266, 12.194, 12.152], [6.501, 8.937, 9.886], [11.531, 13.79, 8.403], [0.239, 4.085, 3.648], [8.095, 6.922, 4.923], [14.025, 4.427, 11.149], [4.702, 11.444, 6.649]]}}, "notes_on_the_results": {"why_null": "Values of youngs_modulus_gpa, bulk_modulus_gpa and shear_modulus_gpa that aren't known to be sound are left out."}, "run_times": ["melt and quench on a learned NEP in LAMMPS, and an anneal on PET-MAD-S 1.6, of which only 4 hot melts are used here, 6 runs (100 atoms): 696 to 801 s each on 4 vCPUs (Intel Xeon).", "r²SCAN+rVV10 dynamics in the DFT code, for one of a quench's four stages, 16 runs (100 atoms): 189 to 259 s each on one H100.", "r²SCAN+rVV10 relaxation, 4 runs (100 atoms): 301 to 575 s each on 8 vCPUs (AMD EPYC, Intel Xeon).", "r²SCAN optical spectrum and HSE06 levels in the DFT code, 4 runs (100 atoms): 132 to 189 s each on 16 vCPUs (AMD EPYC).", "r²SCAN+rVV10 elastic constants in the DFT code, with the ions' moves proposed by the learned potential PET-MAD-S 1.6, 4 runs (100 atoms): 236 to 616 s each on 16 vCPUs (AMD EPYC, Intel Xeon).", "r²SCAN response to a field in the DFT code, 3 runs (100 atoms): 28 to 42 s each on one H100.", "r²SCAN+rVV10 force constants in the DFT code, along moves proposed by the learned potential PET-MAD-S 1.6, 3 runs (100 atoms): 153 to 292 s each on 16 vCPUs (AMD EPYC, Intel Xeon)."]}